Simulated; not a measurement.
{"formula": "Cs2NaFeCl6", "space_group": "Fm-3m", "property": "relaxed structure and ground state", "method": {"name": "MS2", "program": "VASP 6.6.1", "in_general": "The crystal is relaxed with density functional theory in VASP, a plane-wave PAW code, using MS2, a meta-GGA functional, with spin. DFT starts from a learned potential's guess (PET-MAD or PET-OMat) where that lies near the starting structure, and from the starting structure too where the guess goes far. A few collinear magnetic orders are tried wherever a moment survives, and the relaxation keeps the starting symmetry unless such an order lowers it. All this is at 0 K, for perfectly ordered crystals, without zero-point energy, spin–orbit coupling, a Hubbard U or long-range dispersion forces. VASP gives the energies, forces and stresses, and our own optimiser moves the atoms and the cell, with the stress corrected for the finite cutoff. In our tests, runs on one structure settled in states up to 0.17 eV per atom apart, and volumes were up to 8% too small."}, "values": {"volume_Å3_per_atom": 27.77, "density_g_per_cm3": 3.33, "formation_energy_eV_per_atom": -1.661, "band_gap_eV": 1.59, "least_direct_gap_eV": 1.59, "magnetic_order": "antiferromagnetic", "net_spin_moment_μB_per_formula_unit": 0.0, "largest_atomic_spin_moment_μB": 4.0}, "structure": {"cell": {"a": 10.357}, "sites": [["Cs", "8c", 0.25, 0.25, 0.25], ["Na", "4a", 0, 0, 0], ["Fe", "4b", 0.5, 0.5, 0.5], ["Cl", "24e", 0.2683, 0, 0]], "relaxed_in": "MS2", "starting_structure": "a measured one from the Crystallography Open Database", "before_relaxation": {"space_group": "Fm-3m", "cell": {"a": 10.34}, "sites": [["Cs", "8c", 0.25, 0.25, 0.25], ["Na", "4a", 0, 0, 0], ["Fe", "4b", 0.5, 0.5, 0.5], ["Cl", "24e", 0.2696, 0, 0]]}}, "measured": ["Measured at 300 K: a = 10.340 Å (Wei et al., Journal of Materials Chemistry C, 2017; COD 7236989). The relaxed volume is 0.5% larger. In the measured cell, the relaxed fractional coordinates put every atom within 0.02 Å of its measured place."], "notes_on_the_results": {"notes": ["Relaxed Cs₂NaFeCl₆: space group Fm-3m, 10 atoms in the primitive cell, 27.77 Å³ per atom, 3.33 g/cm³", "Neighbours: Cs has 12 Cl at 3.67 Å [CsCl₁₂ cuboctahedron]. Na has 6 Cl at 2.78 Å [NaCl₆ octahedron]. Fe has 6 Cl at 2.40 Å [FeCl₆ octahedron]. Cl has 1 Fe at 2.40 Å, 1 Na at 2.78 Å and 4 Cs at 3.67 Å.", "Formation energy: −1.661 eV per atom, from bcc Cs (space group Im-3m), bcc Na (space group Im-3m), ferromagnetic bcc Fe (space group Im-3m) and Cl₂ molecules.", "Magnetism: antiferromagnetic, with no net moment. Spins are opposed in 2/3 of the Fe–Fe pairs at 7.32 Å and in none at 10.36 Å. The spins form alternating (100) layers, 5.2 Å apart. The moments within atomic spheres, whose radii are about 0.4 of each atom's shortest bond and so grow with it, are Fe ±4.00, Cl ±0.10 μB. With these spins parallel, the net moment is 5.00 μB per formula unit, which counts the spin outside the spheres too.", "This is the lowest state found from four collinear starts. On the structure relaxed from parallel spins, rougher runs with fewer k-points give the states these energies in meV per Fe, by the share of Fe–Fe pairs that are opposed: this order (2/3 at 7.32 Å), −6.2; half at 7.32 Å, −5.0; parallel, 0; no moments, +1130. With the full k-points, and relaxed only where that promised a gain, this state lies 6.8 meV per Fe below parallel spins. Relaxing this order promised next to no gain, so its structure is the one to which the parallel start relaxed. In the list, the state at +1130 is a metal.", "Band gap (MS2): 1.59 eV, direct. That is in the zone of the magnetic cell, which is twice as large as the crystal's primitive cell and folds its bands."]}, "run_times": {"this_calculation": ["VASP, MS2 single point, 5 runs (light settings): from 99 s (10 atoms, 16 k-points) to 11 min (20 atoms, 8 k-points, spin-polarised) on 4 vCPUs, summing to 24 min.", "VASP, MS2 single point, 3 runs (spin-polarised): from 4.0 min (20 atoms, 16 k-points, light settings) to 14 min (20 atoms, 32 k-points) on 16 vCPUs, summing to 26 min.", "The learned potential PET-OMat, finite-difference Hessian to precondition DFT's relaxation (10 atoms): 10 s on 4 vCPUs (AMD EPYC).", "VASP, MS2 relaxation (10 atoms, 16 k-points, spin-polarised, 2 steps): 12 min on 16 vCPUs (AMD EPYC).", "VASP, MS2 single point with band energies (20 atoms, 32 k-points, bands at 40 k-points, spin-polarised): 33 min on 16 vCPUs (AMD EPYC).", "Together these used 20 vCPU-hours."]}}